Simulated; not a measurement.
{"material": "YSc₀.₅Lu₀.₅O₃/LaScO₃ on KNbO₃(001)", "family": "junctions of perovskite oxides", "design": {"substrate": "KNbO3", "face": "001", "first": "YSc0.5Lu0.5O3", "second": "LaScO3"}, "junction": "YSc₀.₅Lu₀.₅O₃/LaScO₃ on KNbO₃(001)", "structure": "perovskite", "substrate": "KNbO₃", "face": "(001)", "method": {"program": "dft", "version": "0.2.0 for most permittivities and relaxations of superlattices for the spin–orbit shift of a valence edge with Lu 4f", "settings": "PAW at 520 eV. Each layer is relaxed in r²SCAN as a strained bulk crystal. Its band edges are those of a dielectric-dependent hybrid, which is PBE0 with its share of exact exchange set once to the inverse of the layer's electronic permittivity in r²SCAN. r²SCAN adds the shifts from a finer k-mesh and from spin–orbit coupling. The potentials at the atoms of an r²SCAN superlattice line up the two layers, whose middles are held while the interfaces relax, and the barriers are the mean of its two interfaces'. Its mesh is 2×2×2 wherever r²SCAN's shifts on that are within 0.02 eV of those on the hybrids' usual mesh."}, "check_against_measurements": {"summary": "The barrier for holes was compared with five measured junctions (Schafranek et al., 2011; Treske et al., 2015; Baniecki et al., 2017; Kim et al., 2019; Hoffmann et al., 2026), which are too few for a verdict. Two of the five are photoemission values that their authors think 0.3 and 0.4 eV too small, and two more junctions were left out since laboratories disagree. Its mean error was 0.58 eV in a value, more than the measured values' mean size of 0.34 eV, and 0.43 eV in a change between two junctions, which beats predicting no change (0.73 eV) only through one of the five. Two barriers calculated as 1.1 eV were measured as 0.16 and 0.30 eV, and one calculated as −0.54 eV as 0.15 eV. HSE06, which hadn't been chosen beforehand, did better on the same five, with 0.37 eV in a value and 0.16 eV in a change. The barrier for electrons did worse than predicting no change, with a mean error of 1.2 eV on six junctions, whose values were derived from valence offsets and gaps, or from tunnelling fits that their authors call underestimates (Kim et al., 2017 and 2019; Cho et al., 2021). Alloys and the gaps are unchecked.", "properties": {"barrier for holes": {"bar": "missed, with too few cases, an error in a change of 0.43 eV, against a bar of 0.35 and 0.73 for predicting no change, and an error in a value of 0.58 eV, against a bar of 0.17", "least_change_taken_as_resolved": "0.75 eV"}}, "failed": {"barrier for electrons": "an error in a change of 0.83 eV, against a bar of 0.13 and 0.27 for predicting no change"}}, "warnings": "An alloy is one small ordered cell, the interfaces are undoped, and the atoms don't vibrate. Whether a layer could be grown, or would relax its strain, separate or take another structure, is untested. Each bulk layer keeps a centre of inversion, so a ferroelectric is calculated unpolarised. The superlattice's free planes can polarise. In five junctions with a titanate, barring their moves in the plane changed the r²SCAN line-up by up to 0.05 eV. Relaxed in the DFT code's r²SCAN, eleven alloys' lattice constants lay from 0.1% below to 0.8% above the interpolated ones, so an alloy's strains can be out by that much. Two B cations in equal amounts are in rock-salt order, whose gap may be far from a random alloy's. The layers share an AO plane at one interface and a BO₂ plane at the other, and the barriers are the mean of the two. Those planes leave no charge even where the cations' valences differ, so any electron gas is left out.", "definitions": "The barrier for electrons is the second layer's conduction edge less the first's, and that for holes is the first's valence edge less the second's. Of the four methods, the last is the result. The substrate only sets the lattice in the plane. Strain is positive under tension, against a lattice that in an alloy is interpolated linearly between calculated ones.", "barriers_from_the_first_layer_into_the_second_eV": {"r²SCAN": {"electrons": -0.892, "holes": 0.336}, "HSE06": {"electrons": -0.635, "holes": 0.17}, "dielectric-dependent hybrid": {"electrons": -0.727, "holes": 0.05}, "that hybrid with spin–orbit coupling": {"electrons": -0.717, "holes": 0.058}}, "calculated_alignment": "between straddling and staggered, as one barrier is under 0.1 eV", "layers": [{"material": "YSc₀.₅Lu₀.₅O₃", "is_an_ordered_model_of_an_alloy": true, "strains_along_the_cell_vectors_in_the_plane_percent": [-0.21, -0.21], "principal_strains_in_the_plane_percent": [-0.21, -0.21], "strain_along_the_growth_percent": 0.87, "mean_bonds_A": {"Sc–O": 2.113, "Lu–O": 2.197}, "warning": "The check against measurements took every spin–orbit shift from r²SCAN, so it doesn't test this layer's valence edge's, which is the hybrid's own.", "spin_orbit_shift_of_the_valence_edge": {"method": "the dielectric-dependent hybrid, in the DFT code's", "k_mesh": [2, 2, 2], "eV": 0.015}, "mean_B_O_B_angles_degrees": {"in the plane": 138.9, "across the plane": 133.6}, "electronic_permittivity_r2scan": 4.25, "share_of_exact_exchange": 0.236, "orbitals_of_the_edges_r2scan": {"valence": {"O 2p": 0.808, "Lu 4f": 0.183}, "conduction": {"O 2p": 0.09, "Sc 3d": 0.478, "Lu 5d": 0.118, "Y 5s": 0.009, "Y 4d": 0.299}}, "gap_eV": {"r²SCAN": 5.031, "HSE06": 6.277, "dielectric-dependent hybrid": 6.875, "that hybrid with spin–orbit coupling": 6.857}, "structure_before_relaxing_A": {"symbols": ["O", "O", "O", "O", "O", "O", "O", "O", "O", "O", "O", "O", "Sc", "Lu", "Lu", "Sc", "Y", "Y", "Y", "Y"], "cell": [[5.652, 0.0, 0.0], [0.0, 5.652, 0.0], [0.0, 0.0, 8.020199]], "positions": [[1.2717, 1.5543, -0.200508], [4.0977, 1.2717, 0.200508], [1.5543, 4.3803, -0.200508], [4.3803, 4.0977, 0.200508], [0.282596, 0.0, 2.00505], [2.543404, 2.826, 2.00505], [1.2717, 1.5543, 4.210607], [4.0977, 1.2717, 3.809592], [1.5543, 4.3803, 4.210607], [4.3803, 4.0977, 3.809592], [-0.282596, 0.0, 6.01515], [3.108596, 2.826, 6.01515], [0.0, 0.0, 0.0], [2.826, 2.826, 0.0], [0.0, 0.0, 4.0101], [2.826, 2.826, 4.0101], [2.826, 0.0, 2.00505], [0.0, 2.826, 2.00505], [2.826, 0.0, 6.01515], [0.0, 2.826, 6.01515]]}, "structure_after_relaxing_A": {"symbols": ["O", "O", "O", "O", "O", "O", "O", "O", "O", "O", "O", "O", "Sc", "Lu", "Lu", "Sc", "Y", "Y", "Y", "Y"], "cell": [[5.652, 0.0, 0.0], [0.0, 5.652, 0.0], [0.091867, 0.0, 8.079403]], "positions": [[1.129033, 1.720811, 7.508038], [3.968314, 1.066966, 0.606825], [1.775553, 4.585034, 7.472579], [4.614834, 3.931189, 0.571365], [0.805002, 0.369333, 1.975989], [2.066931, 3.195333, 2.063712], [1.188248, 1.759034, 4.646526], [3.9091, 1.105189, 3.468337], [1.834767, 4.546811, 4.611067], [4.555619, 3.892966, 3.432877], [4.938865, -0.369333, 6.103414], [3.676936, 2.456667, 6.015691], [-0.0, 0.0, 0.0], [2.826, 2.826, -0.0], [0.045933, 0.0, 4.039702], [2.871933, 2.826, 4.039702], [2.950617, -0.308179, 2.045452], [-0.078683, 2.517821, 1.994249], [2.79325, 0.308179, 6.033951], [0.17055, 3.134179, 6.085154]]}}, {"material": "LaScO₃", "is_an_ordered_model_of_an_alloy": false, "strains_along_the_cell_vectors_in_the_plane_percent": [-1.41, -1.41], "principal_strains_in_the_plane_percent": [-1.41, -1.41], "strain_along_the_growth_percent": 1.09, "mean_bonds_A": {"Sc–O": 2.091}, "mean_B_O_B_angles_degrees": {"in the plane": 148.7, "across the plane": 149.5}, "electronic_permittivity_r2scan": 4.65, "share_of_exact_exchange": 0.215, "orbitals_of_the_edges_r2scan": {"valence": {"O 2p": 0.959, "La 5p": 0.011, "La 5d": 0.019, "La 4f": 0.006}, "conduction": {"O 2p": 0.025, "Sc 3d": 0.631, "La 5d": 0.106, "La 4f": 0.237}}, "gap_eV": {"r²SCAN": 4.476, "HSE06": 5.811, "dielectric-dependent hybrid": 6.198, "that hybrid with spin–orbit coupling": 6.197}, "structure_before_relaxing_A": {"symbols": ["O", "O", "O", "O", "O", "O", "O", "O", "O", "O", "O", "O", "Sc", "Sc", "Sc", "Sc", "La", "La", "La", "La"], "cell": [[5.652, 0.0, 0.0], [0.0, 5.652, 0.0], [0.0, 0.0, 8.176511]], "positions": [[1.2717, 1.5543, -0.20443], [4.0977, 1.2717, 0.20443], [1.5543, 4.3803, -0.20443], [4.3803, 4.0977, 0.20443], [0.282576, 0.0, 2.044128], [2.543424, 2.826, 2.044128], [1.2717, 1.5543, 4.292686], [4.0977, 1.2717, 3.883826], [1.5543, 4.3803, 4.292686], [4.3803, 4.0977, 3.883826], [-0.282576, 0.0, 6.132384], [3.108576, 2.826, 6.132384], [0.0, 0.0, 0.0], [2.826, 2.826, 0.0], [0.0, 0.0, 4.088256], [2.826, 2.826, 4.088256], [2.826, 0.0, 2.044128], [0.0, 2.826, 2.044128], [2.826, 0.0, 6.132384], [0.0, 2.826, 6.132384]]}, "structure_after_relaxing_A": {"symbols": ["O", "O", "O", "O", "O", "O", "O", "O", "O", "O", "O", "O", "Sc", "Sc", "Sc", "Sc", "La", "La", "La", "La"], "cell": [[5.652, 0.0, 0.0], [0.0, 5.652, 0.0], [0.0, 0.0, 8.195259]], "positions": [[1.158103, 1.67205, 7.769536], [3.984103, 1.15395, 0.425723], [1.667897, 4.49805, 7.769536], [4.493897, 3.97995, 0.425723], [0.537649, 0.154077, 2.048815], [2.288351, 2.980077, 2.048815], [1.158103, 1.67205, 4.523353], [3.984103, 1.15395, 3.671907], [1.667897, 4.49805, 4.523353], [4.493897, 3.97995, 3.671907], [5.114351, -0.154077, 6.146444], [3.363649, 2.671923, 6.146444], [-0.0, 0.0, -0.0], [2.826, 2.826, -0.0], [0.0, 0.0, 4.09763], [2.826, 2.826, 4.09763], [2.88535, -0.21777, 2.048815], [-0.05935, 2.60823, 2.048815], [2.76665, 0.21777, 6.146444], [0.05935, 3.04377, 6.146444]]}}], "superlattice": {"thicknesses_A": {"LaScO₃": 22.5, "YSc₀.₅Lu₀.₅O₃": 26.3}, "atoms_held": [1, 3, 6, 8, 11, 14, 17, 20, 23, 26, 29, 31, 34, 36, 39, 42, 45, 48, 51, 53, 56, 59, 63, 66, 70, 73, 76, 79, 82, 85, 89, 92, 95, 98, 102, 105, 108, 111, 115, 118], "structure_before_relaxing_A": {"symbols": ["O", "O", "O", "O", "O", "O", "O", "O", "O", "O", "O", "O", "O", "O", "O", "O", "O", "O", "O", "O", "O", "O", "O", "O", "O", "O", "O", "O", "O", "O", "O", "O", "O", "Sc", "Sc", "Sc", "Sc", "Sc", "Sc", "Sc", "Sc", "Sc", "Sc", "Sc", "La", "La", "La", "La", "La", "La", "La", "La", "La", "La", "La", "O", "O", "O", "O", "O", "O", "O", "O", "O", "O", "O", "O", "O", "O", "O", "O", "O", "O", "O", "O", "O", "O", "O", "O", "O", "O", "O", "O", "O", "O", "O", "O", "O", "O", "O", "O", "O", "O", "O", "Sc", "Sc", "Sc", "Lu", "Lu", "Lu", "Lu", "Lu", "Lu", "Lu", "Sc", "Sc", "Sc", "Y", "Y", "Y", "Y", "Y", "Y", "Y", "Y", "Y", "Y", "Y", "Y", "Y"], "cell": [[5.652, 0.0, 0.0], [0.0, 5.652, 0.0], [0.298568, 0.0, 48.795022]], "positions": [[1.456671, 1.67205, 48.369299], [1.158103, 1.67205, 7.769536], [1.158103, 1.67205, 15.964795], [3.984103, 1.15395, 8.620982], [3.984103, 1.15395, 16.816241], [1.966465, 4.49805, 48.369299], [1.667897, 4.49805, 7.769536], [1.667897, 4.49805, 15.964795], [4.493897, 3.97995, 8.620982], [4.493897, 3.97995, 16.816241], [0.537649, 0.154077, 2.048815], [0.537649, 0.154077, 10.244074], [0.537649, 0.154077, 18.439333], [2.288351, 2.980077, 2.048815], [2.288351, 2.980077, 10.244074], [2.288351, 2.980077, 18.439333], [1.158103, 1.67205, 4.523353], [1.158103, 1.67205, 12.718612], [1.158103, 1.67205, 20.913871], [3.984103, 1.15395, 3.671907], [3.984103, 1.15395, 11.867166], [3.984103, 1.15395, 20.062425], [1.667897, 4.49805, 4.523353], [1.667897, 4.49805, 12.718612], [1.667897, 4.49805, 20.913871], [4.493897, 3.97995, 3.671907], [4.493897, 3.97995, 11.867166], [4.493897, 3.97995, 20.062425], [5.114351, 5.497923, 6.146444], [5.114351, 5.497923, 14.341703], [3.363649, 2.671923, 6.146444], [3.363649, 2.671923, 14.341703], [3.363649, 2.671923, 22.536962], [-0.0, -0.0, -0.0], [5.652, -0.0, 8.195259], [5.652, -0.0, 16.390518], [2.826, 2.826, 8.195259], [2.826, 2.826, 16.390518], [5.652, -0.0, 4.09763], [5.652, -0.0, 12.292889], [5.652, -0.0, 20.488148], [2.826, 2.826, 4.09763], [2.826, 2.826, 12.292889], [2.826, 2.826, 20.488148], [2.88535, 5.43423, 2.048815], [2.88535, 5.43423, 10.244074], [2.88535, 5.43423, 18.439333], [5.59265, 2.60823, 2.048815], [5.59265, 2.60823, 10.244074], [5.59265, 2.60823, 18.439333], [2.76665, 0.21777, 6.146444], [2.76665, 0.21777, 14.341703], [0.05935, 3.04377, 6.146444], [5.71135, 3.04377, 14.341703], [5.71135, 3.04377, 22.536962], [1.060133, 1.720811, 23.985448], [1.152, 1.720811, 32.064851], [1.243867, 1.720811, 40.144254], [3.991281, 1.066966, 25.163638], [4.083148, 1.066966, 33.243041], [4.175015, 1.066966, 41.322444], [3.968314, 1.066966, 0.606825], [1.706653, 4.585034, 23.949989], [1.79852, 4.585034, 32.029392], [1.890387, 4.585034, 40.108795], [4.637801, 3.931189, 25.128178], [4.729668, 3.931189, 33.207581], [4.821535, 3.931189, 41.286984], [4.614834, 3.931189, 0.571365], [0.827969, 0.369333, 26.532802], [0.919836, 0.369333, 34.612205], [1.011703, 0.369333, 42.691608], [2.089898, 3.195333, 26.620525], [2.181765, 3.195333, 34.699928], [2.273632, 3.195333, 42.779331], [1.211215, 1.759034, 29.203339], [1.303082, 1.759034, 37.282742], [1.394949, 1.759034, 45.362145], [3.932067, 1.105189, 28.02515], [4.023934, 1.105189, 36.104553], [4.115801, 1.105189, 44.183956], [1.857734, 4.546811, 29.16788], [1.949601, 4.546811, 37.247283], [2.041468, 4.546811, 45.326686], [4.578586, 3.892966, 27.98969], [4.670453, 3.892966, 36.069093], [4.76232, 3.892966, 44.148496], [4.869965, 5.282667, 22.580824], [4.961832, 5.282667, 30.660227], [5.053699, 5.282667, 38.73963], [5.145566, 5.282667, 46.819033], [3.699903, 2.456667, 30.572504], [3.79177, 2.456667, 38.651907], [3.883637, 2.456667, 46.73131], [5.674967, -0.0, 24.556813], [5.766834, -0.0, 32.636216], [5.858701, -0.0, 40.715619], [2.848967, 2.826, 24.556813], [2.940834, 2.826, 32.636216], [3.032701, 2.826, 40.715619], [2.826, 2.826, -0.0], [5.7209, -0.0, 28.596515], [5.812767, -0.0, 36.675918], [5.904634, -0.0, 44.755321], [2.8949, 2.826, 28.596515], [2.986767, 2.826, 36.675918], [3.078634, 2.826, 44.755321], [2.973584, 5.343821, 26.602265], [3.065451, 5.343821, 34.681668], [3.157318, 5.343821, 42.761071], [5.596284, 2.517821, 26.551062], [5.688151, 2.517821, 34.630465], [5.780018, 2.517821, 42.709868], [2.72435, 0.308179, 22.511361], [2.816217, 0.308179, 30.590764], [2.908084, 0.308179, 38.670167], [2.999951, 0.308179, 46.74957], [0.193517, 3.134179, 30.641967], [0.285384, 3.134179, 38.72137], [0.377251, 3.134179, 46.800773]]}, "structure_after_relaxing_A": {"symbols": ["O", "O", "O", "O", "O", "O", "O", "O", "O", "O", "O", "O", "O", "O", "O", "O", "O", "O", "O", "O", "O", "O", "O", "O", "O", "O", "O", "O", "O", "O", "O", "O", "O", "Sc", "Sc", "Sc", "Sc", "Sc", "Sc", "Sc", "Sc", "Sc", "Sc", "Sc", "La", "La", "La", "La", "La", "La", "La", "La", "La", "La", "La", "O", "O", "O", "O", "O", "O", "O", "O", "O", "O", "O", "O", "O", "O", "O", "O", "O", "O", "O", "O", "O", "O", "O", "O", "O", "O", "O", "O", "O", "O", "O", "O", "O", "O", "O", "O", "O", "O", "O", "Sc", "Sc", "Sc", "Lu", "Lu", "Lu", "Lu", "Lu", "Lu", "Lu", "Sc", "Sc", "Sc", "Y", "Y", "Y", "Y", "Y", "Y", "Y", "Y", "Y", "Y", "Y", "Y", "Y"], "cell": [[5.652, 0.0, 0.0], [0.0, 5.652, 0.0], [0.298568, 0.0, 48.795022]], "positions": [[1.363803, 1.686858, 48.217239], [1.158103, 1.67205, 7.769536], [1.155205, 1.670108, 15.971546], [3.984103, 1.15395, 8.620982], [3.979063, 1.148649, 16.80661], [1.949873, 4.570702, 48.191465], [1.667897, 4.49805, 7.769536], [1.664768, 4.494504, 15.960684], [4.493897, 3.97995, 8.620982], [4.494265, 3.973217, 16.803481], [0.545177, 0.165633, 2.035279], [0.537649, 0.154077, 10.244074], [0.530117, 0.143224, 18.442719], [2.282503, 2.99431, 2.070373], [2.288351, 2.980077, 10.244074], [2.290855, 2.989666, 18.441275], [1.163652, 1.662932, 4.531718], [1.158103, 1.67205, 12.718612], [1.193786, 1.644761, 20.91393], [3.983566, 1.145903, 3.70595], [3.984103, 1.15395, 11.867166], [3.98626, 1.145215, 20.026824], [1.668651, 4.493816, 4.537205], [1.667897, 4.49805, 12.718612], [1.720807, 4.544939, 20.956423], [4.500684, 3.970642, 3.70539], [4.493897, 3.97995, 11.867166], [4.537033, 3.950438, 20.052928], [5.118515, 5.496719, 6.152513], [5.114351, 5.497923, 14.341703], [3.362895, 2.671848, 6.156675], [3.363649, 2.671923, 14.341703], [3.423102, 2.503125, 22.479951], [-0.051908, 0.002231, -0.066357], [5.652, 0.0, 8.195259], [5.64849, -0.006985, 16.389669], [2.826, 2.826, 8.195259], [2.825577, 2.825038, 16.387889], [5.657839, -0.009417, 4.103566], [5.652, 0.0, 12.292889], [5.633024, 0.004963, 20.506984], [2.827108, 2.823165, 4.116331], [2.826, 2.826, 12.292889], [2.847902, 2.832352, 20.488073], [2.878493, 5.429299, 2.100924], [2.88535, 5.43423, 10.244074], [2.876599, 5.432938, 18.436225], [5.600597, 2.580698, 2.090466], [5.59265, 2.60823, 10.244074], [5.596178, 2.591998, 18.414942], [2.772368, 0.217407, 6.156401], [2.76665, 0.21777, 14.341703], [0.057991, 3.043407, 6.152725], [5.71135, 3.04377, 14.341703], [5.716017, 3.08268, 22.471949], [1.132984, 1.669312, 23.986245], [1.152, 1.720811, 32.064851], [1.241858, 1.720229, 40.138854], [4.070801, 1.12089, 25.190486], [4.083148, 1.066966, 33.243041], [4.172756, 1.06482, 41.298516], [3.919206, 1.045055, 0.462094], [1.778739, 4.623856, 23.954314], [1.79852, 4.585034, 32.029392], [1.890874, 4.585, 40.104869], [4.651991, 3.948712, 25.099177], [4.729668, 3.931189, 33.207581], [4.817671, 3.930238, 41.270934], [4.632017, 3.908729, 0.451823], [0.853754, 0.377405, 26.540672], [0.919836, 0.369333, 34.612205], [1.016468, 0.370963, 42.677062], [2.0753, 3.213299, 26.624229], [2.181765, 3.195333, 34.699928], [2.261417, 3.199009, 42.76769], [1.205369, 1.763609, 29.202639], [1.303082, 1.759034, 37.282742], [1.40279, 1.743132, 45.362836], [3.935262, 1.118643, 28.021663], [4.023934, 1.105189, 36.104553], [4.126622, 1.116816, 44.140096], [1.839565, 4.538991, 29.192985], [1.949601, 4.546811, 37.247283], [2.022575, 4.529097, 45.341787], [4.553138, 3.918611, 27.963802], [4.670453, 3.892966, 36.069093], [4.746165, 3.903368, 44.113874], [4.929722, 5.459833, 22.52734], [4.958552, 5.284201, 30.659264], [5.053699, 5.282667, 38.73963], [5.128937, 5.276013, 46.777382], [3.698936, 2.461336, 30.570065], [3.79177, 2.456667, 38.651907], [3.895194, 2.453221, 46.68107], [5.723867, 0.001617, 24.564352], [5.766834, 0.0, 32.636216], [5.859274, -0.001954, 40.705684], [2.838333, 2.824034, 24.585525], [2.940834, 2.826, 32.636216], [3.028127, 2.824171, 40.708181], [2.850287, 2.847397, -0.078749], [5.725102, 0.003023, 28.595497], [5.812767, 0.0, 36.675918], [5.902357, -0.004918, 44.731288], [2.884321, 2.836296, 28.594758], [2.986767, 2.826, 36.675918], [3.07429, 2.823962, 44.731649], [3.001229, 5.359101, 26.575755], [3.065451, 5.343821, 34.681668], [3.161833, 5.342431, 42.736199], [5.57735, 2.517854, 26.556248], [5.688151, 2.517821, 34.630465], [5.769757, 2.513854, 42.692788], [2.725268, 0.299611, 22.426338], [2.816318, 0.310724, 30.592024], [2.908084, 0.308179, 38.670167], [2.982502, 0.31358, 46.753418], [0.197051, 3.138557, 30.64821], [0.285384, 3.134179, 38.72137], [0.385081, 3.131648, 46.794884]]}}, "run_times": ["r²SCAN relaxation of a strained layer in the DFT code, 4 runs (20 atoms): 39 to 112 s each on 16 vCPUs (AMD EPYC, Intel Xeon).", "r²SCAN bands and permittivity of a strained layer in the DFT code, 2 runs (20 atoms): 100 to 174 s each on 16 vCPUs (Intel Xeon).", "r²SCAN, HSE06, dielectric-dependent hybrid and spin–orbit levels of a strained layer in the DFT code, 2 runs (20 atoms): 157 to 243 s each on 16 vCPUs (AMD EPYC, Intel Xeon).", "r²SCAN relaxation of the superlattice (120 atoms): 258 s on 16 vCPUs (Intel Xeon).", "r²SCAN levels of a strained layer in the DFT code, without and with spin–orbit coupling (20 atoms): 9 s on 32 vCPUs (AMD EPYC).", "dielectric-dependent hybrid levels of a strained layer in the DFT code, without and with spin–orbit coupling (20 atoms): 45 s on 32 vCPUs (Intel Xeon)."]}